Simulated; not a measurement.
{"formula": "BaAu2GeSe2S2", "space_group": "C2", "property": "effective masses", "method": {"name": "r²SCAN+rVV10 without spin–orbit coupling or phonons, as the bare bands' conductivity masses, averaged over each edge's carriers at 300 K", "program": "The DFT code and BoltzTraP2 26.3.1", "known_error": "In our tests against HSE06 with spin–orbit coupling, r²SCAN's mean masses were 8% off for the electrons of 12 semiconductors and 13% off for the holes of nine, which were mostly too light."}, "notes": ["A carrier's mass is the harmonic mean over directions.", "The distance to the next band is the least at one k-point, among the states within 0.1 eV of the edge.", "Spin–orbit coupling on its heavy atoms can change the masses markedly.", "Coordinates of k are in the reciprocal axes of the conventional cell."], "caution": "The crystal's structure or ground state is in some doubt; see the notes after the results.", "structure": {"cell": {"a": 10.296, "b": 7.807, "c": 6.536, "beta": 127.5}, "sites": [["Ba", "2a", 0, 0, 0], ["Au", "4c", 0.1781, 0.4825, 0.16], ["Ge", "2b", 0, 0.487, 0.5], ["Se", "4c", 0.1684, 0.6654, 0.4557], ["S", "4c", 0.1619, 0.3191, 0.8477]], "relaxed_in": "r²SCAN+rVV10", "starting_structure": "a calculated one from the Open Quantum Materials Database"}, "values": {"electron_mass_mₑ": 0.4, "electron_masses_by_direction_mₑ": {"at 4° from c": 0.35, "at 4° from the normal to the bc plane": 0.41, "along b": 0.45}, "electron_density_of_states_mass_mₑ": 0.57, "effective_density_of_conduction_states_at_300_K_per_cm3": 1.1e+19, "conduction_bottom_at": "Γ", "distance_to_the_next_conduction_band_eV": 1.47, "hole_mass_mₑ": 0.49, "hole_masses_by_direction_mₑ": {"along b": 0.3, "at 14° from the normal to the bc plane": 0.47, "at 14° from c": 1.7}, "hole_density_of_states_mass_mₑ": 0.62, "effective_density_of_valence_states_at_300_K_per_cm3": 1.2e+19, "valence_top_at": "zone-boundary point k = (1, 0, 0)", "distance_to_the_next_valence_band_eV": 1.15}, "ground_state": {"method": "r²SCAN+rVV10", "program": "dft", "energy_above_hull_meV_per_atom": 29, "magnetic_order": "none"}, "notes_on_the_results": {"notes": ["The conduction band comes within 0.02 eV of its bottom at the zone-boundary point k = (1, 0, 0) too.", "The remaining notes are on the crystal's structure and ground state.", "At its size, the gap in r²SCAN+rVV10 is typically 20 to 40% too narrow, by our tests, and can be under half the real one."]}, "run_times": {"this_property": ["r²SCAN+rVV10 single point with band energies, 6 runs (8 atoms, 108 k-points): from 11 s (bands at 115 k-points) to 24 s (bands at 213 k-points) on 16 vCPUs (AMD EPYC), summing to 1.9 min.", "BoltzTraP2, band interpolation and Boltzmann transport (8 atoms, 2 bands, 632 irreducible k-points): 24 s on 4 vCPUs (Intel Xeon).", "Together these used 32 vCPU-minutes."]}}